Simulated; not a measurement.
{"formula": "C26H20N2O2S4", "space_group": "P-1", "property": "refractive index and optical absorption", "method": {"name": "r²SCAN+rVV10 by independent particles, moved to HSE06's gap, without excitons, local fields, phonons or spin–orbit coupling", "program": "dft", "known_error": "In our tests on three crystals of molecules or rare-gas atoms the refractive index was 6 to 9% too high, partly because their relaxed cells are denser than the measured ones."}, "notes": ["Local fields, which are strong in a molecule or a molecular ion, would lower the index most along its bonds, and can halve the birefringence, though they hardly changed a carbonate's.", "The onsets rest on HSE06's gap, which is too narrow in such crystals, and leave out excitons, which lower a real edge and so take back much of that error, or reverse it. In our two tests, that gap lay 0.3 and 0.4 eV above the measured edge of absorption.", "Coordinates of k are in the reciprocal axes of the conventional cell."], "caution": "The crystal's structure or ground state is in some doubt; see the notes after the results.", "structure": {"cell": {"a": 7.132, "b": 7.557, "c": 10.923, "alpha": 104.39, "beta": 101.98, "gamma": 89.82}, "sites": [["C", "2i", 0.0039, 0.4631, 0.4375], ["C", "2i", 0.0699, 0.3518, 0.2173], ["C", "2i", 0.0788, 0.0579, 0.5397], ["C", "2i", 0.0795, 0.1374, 0.6724], ["C", "2i", 0.0799, 0.9032, 0.2767], ["C", "2i", 0.1528, 0.6561, 0.6546], ["C", "2i", 0.2307, 0.0153, 0.3528], ["C", "2i", 0.2349, 0.8338, 0.8849], ["C", "2i", 0.2356, 0.0956, 0.4866], ["C", "2i", 0.2355, 0.2542, 0.7481], ["C", "2i", 0.3455, 0.7326, 0.9787], ["C", "2i", 0.3881, 0.2906, 0.6952], ["C", "2i", 0.3889, 0.2122, 0.5661], ["H", "2i", 0.0773, 0.8421, 0.1752], ["H", "2i", 0.1472, 0.9361, 0.9324], ["H", "2i", 0.2353, 0.317, 0.8489], ["H", "2i", 0.2485, 0.6591, 0.0163], ["H", "2i", 0.331, 0.9006, 0.8425], ["H", "2i", 0.3511, 0.0464, 0.3138], ["H", "2i", 0.4395, 0.6363, 0.9323], ["H", "2i", 0.4349, 0.8311, 0.0604], ["H", "2i", 0.5076, 0.3818, 0.7554], ["H", "2i", 0.5074, 0.2406, 0.5247], ["O", "2i", 0.3008, 0.702, 0.6295], ["N", "2i", 0.1055, 0.7109, 0.7754], ["S", "2i", 0.1672, 0.3063, 0.0898], ["S", "2i", 0.1914, 0.4909, 0.3654]], "relaxed_in": "r²SCAN+rVV10", "starting_structure": "a measured one from the Crystallography Open Database"}, "values": {"refractive_index_at_long_wavelengths": 2.12, "electronic_permittivity": 4.48, "refractive_index_at_589_nm": 2.68, "refractive_index_at_589_nm_by_polarisation": {"at 27° from b": 1.57, "at 30° from a": 2.41, "at 24° from c": 3.65}, "birefringence_at_long_wavelengths": 0.846, "birefringence_at_589_nm": 2.079, "abbe_number": null, "onset_of_direct_absorption_at_1_per_μm_eV": 1.55, "onset_above_band_gap_eV": 0.04, "onset_of_direct_absorption_at_10_per_μm_eV": 2.27, "direct_absorption_at_589_nm_per_μm": 0, "efficiency_of_an_ideal_solar_cell_0.5_μm_thick_by_direct_absorption_percent": 17.7}, "ground_state": {"method": "r²SCAN+rVV10", "program": "dft", "energy_above_hull_meV_per_atom": 167, "magnetic_order": "none"}, "notes_on_the_results": {"notes": ["Every transition is moved up by 0.51 eV, which makes the least direct gap 1.54 eV, as in HSE06. The band gap in HSE06 is 1.51 eV, and without phonons nothing is absorbed between the two.", "The transition across r²SCAN+rVV10's least direct gap, at the zone-boundary point k = (0, 0.5, 0), is weak: its Kane energy 2|p|²/m is 0.05 eV, as a mean over polarisations. The first transition at that point whose mean Kane energy is 1 eV or more lies 1.42 eV higher.", "Some polarisation reaches 1 per μm at 1.54 eV, and each has done so by 2.85 eV. But they don't all reach it at once until 3.17 eV.", "Up to 9 eV, the mean ε₂, smoothed by 0.1 eV, has 8 peaks, of which the lowest in energy and the most prominent are 0.48 at 1.7 eV, 7.2 at 2.4 eV, 4.5 at 5.0 eV and 3.5 at 7.0 eV.", "The mean index doesn't rise from 656 nm to 486, where it is 2.38 and 1.20, so it has no Abbe number.", "Sunlight (AM1.5G) offers 28.6 mA/cm² above the band gap of 1.51 eV, of which a film 500 nm thick on a mirror, with no reflection at its front, absorbs 16.0. With only the radiative loss of a perfect absorber with that gap, a film's efficiency would be 17.7%.", "The remaining notes are on the crystal's structure and ground state.", "Its volume ends 6% smaller than in the measured structure from which it began. The calculation leaves out thermal and zero-point expansion.", "In our tests on crystals of molecules, so narrow a gap in r²SCAN+rVV10 was typically 25 to 40% narrower than HSE06's, which may itself be too narrow."]}, "run_times": {"this_property": ["HSE06 single point with band energies (54 atoms, 24 k-points, bands at 4 k-points): 39 s on 32 vCPUs (Intel Xeon).", "r²SCAN+rVV10 single point with independent-particle optics (54 atoms, 36 k-points, 18-point k-mesh for the optics, 218 bands, k·p interpolation between the k-points): 72 s on 16 vCPUs (Intel Xeon).", "r²SCAN+rVV10 single point with independent-particle optics (54 atoms, 36 k-points, 1 k-point for the optics, 65 empty bands): 25 s on 16 vCPUs (Intel Xeon).", "Together these used 47 vCPU-minutes."]}}